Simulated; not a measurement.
{"formula": "DyIr3B2", "space_group": "P6/mmm", "property": "Seebeck coefficient against doping and temperature", "of": {"carriers": "electrons"}, "method": {"name": "Boltzmann equation at a constant relaxation time, on r²SCAN's bands with spin–orbit coupling", "program": "VASP 6.6.1 and BoltzTraP2 26.3.1", "known_error": "In our tests on six undoped semimetals at 300 K, it had the wrong sign in four, and missed the measured coefficients by 9 to 177 μV/K. In later tests with our DFT code on ScAs and WSi₂, whose bands overlap by over 1 eV, it had the right signs, and missed their small coefficients by up to 7 μV/K. Our only test on a doped crystal whose bands overlap by over 0.1 eV in r²SCAN was Cu₃SbSe₄, which is really a semiconductor, and there it missed measured coefficients by up to 340 μV/K."}, "notes": ["The bands are VASP's, with its own PAW files, since our DFT code can't give spin–orbit coupling with the PAW files that we made to hold 4f in the core. So their gap without the coupling can differ from the ground state's.", "Each mass is that of one parabolic band with as many electrons and the same conductivity or Seebeck coefficient. Those are of the electrons alone, and count the undoped crystal's own among them.", "The values without an axis are for grains of all orientations side by side.", "While one sign of carrier conducts, the coefficient depends on how the relaxation time changes with energy, and not on its length. The second set of values has scattering in proportion to the density of states, which in doped crystals missed measurements by more, nearly always falling short, and sometimes had the wrong sign. Among undoped semimetals it had the measured sign in CoSi, NbP, NbAs, TaAs and ScAs, but on r²SCAN's bands not in Fe₂VAl.", "Doping only moves the Fermi level in the static crystal's bands, which is crude at 10²¹ per cm³. Phonon drag and polarons are left out, and whether the crystal can be so doped or so heated isn't calculated.", "The remaining notes are on the crystal's structure and ground state.", "Dy is calculated as trivalent, with its 4f electrons held in the core, so their moment and levels are left out. Its PAW file is pslibrary's, regenerated with an added f projector that was set by agreement with VASP.", "The ground state's values with spin–orbit coupling are our DFT code's without it, plus the changes that VASP finds in r²SCAN, since our DFT code can't add it with our PAW files that hold 4f electrons in the core."], "caution": "Some of these results are doubtful; see the notes after them.", "structure": {"cell": {"a": 5.44, "c": 3.119}, "sites": [["Dy", "1a", 0, 0, 0], ["Ir", "3g", 0.5, 0, 0.5], ["B", "2c", "1/3", "2/3", 0]], "relaxed_in": "r²SCAN", "starting_structure": "a calculated one from the Materials Project"}, "values": {"net_doping_per_cm3": [1e+18, 1e+19, 1e+20, 1e+21], "seebeck_coefficient_microvolt_per_K": {"300 K": [-11, -11, -11, -13], "600 K": [-21, -21, -21, -21], "900 K": [-28, -28, -28, -27]}, "seebeck_coefficient_with_scattering_by_density_of_states_microvolt_per_K": {"300 K": [-9, -9, -8, -4], "600 K": [-15, -15, -15, -17], "900 K": [-22, -22, -22, -24]}, "seebeck_coefficient_by_axis_microvolt_per_K": {"a": {"300 K": [-2, -2, -1, 0], "600 K": [-7, -7, -7, -5], "900 K": [-15, -15, -14, -13]}, "c": {"300 K": [-16, -16, -16, -20], "600 K": [-28, -28, -29, -29], "900 K": [-35, -35, -35, -35]}}, "conductivity_over_relaxation_time_1e18_per_ohm_m_s": {"300 K": [350, 350, 360, 380], "600 K": [360, 360, 360, 380], "900 K": [360, 360, 360, 380]}, "conductivity_over_relaxation_time_by_axis_1e18_per_ohm_m_s": {"a": {"300 K": [190, 190, 190, 190], "600 K": [190, 190, 190, 190], "900 K": [190, 190, 190, 190]}, "c": {"300 K": [670, 670, 680, 750], "600 K": [700, 700, 700, 760], "900 K": [710, 710, 720, 770]}}, "undoped_seebeck_coefficient_microvolt_per_K": {"300 K": -11, "600 K": -21, "900 K": -28}, "undoped_seebeck_coefficient_with_scattering_by_density_of_states_microvolt_per_K": {"300 K": -9, "600 K": -15, "900 K": -22}, "undoped_seebeck_coefficient_by_axis_microvolt_per_K": {"a": {"300 K": -2, "600 K": -7, "900 K": -15}, "c": {"300 K": -16, "600 K": -28, "900 K": -35}}, "undoped_conductivity_over_relaxation_time_1e18_per_ohm_m_s": {"300 K": 350, "600 K": 360, "900 K": 360}, "undoped_conductivity_over_relaxation_time_by_axis_1e18_per_ohm_m_s": {"a": {"300 K": 190, "600 K": 190, "900 K": 190}, "c": {"300 K": 670, "600 K": 700, "900 K": 710}}, "undoped_carriers_of_each_sign_per_cm3": {"300 K": 2.5e+21, "600 K": 2.7e+21, "900 K": 2.8e+21}, "fermi_level_above_the_conduction_band_bottom_eV": {"300 K": [0.73, 0.73, 0.74, 0.77], "600 K": [0.73, 0.73, 0.73, 0.77], "900 K": [0.73, 0.73, 0.73, 0.77]}, "conductivity_mass_in_electron_masses": {"300 K": [0.44, 0.44, 0.44, 0.44], "600 K": [0.44, 0.44, 0.44, 0.44], "900 K": [0.45, 0.45, 0.45, 0.46]}, "seebeck_mass_in_electron_masses": {"300 K": [2.3, 2.3, 2.3, 2.6], "600 K": [2.2, 2.2, 2.2, 2.2], "900 K": [2.0, 2.0, 2.0, 2.0]}, "highest_power_factor_over_relaxation_time_1e10_W_per_m_K2_s": {"300 K": 6.8, "600 K": 17, "900 K": 29}, "doping_at_that_power_factor_per_cm3": {"300 K": 1e+21, "600 K": 1e+21, "900 K": 5e+20}, "seebeck_coefficient_at_that_power_factor_microvolt_per_K": {"300 K": -13, "600 K": -21, "900 K": -28}, "overlap_of_these_bands_eV": 1.43}, "ground_state": {"method": "r²SCAN", "program": "our DFT code", "energy_above_hull_meV_per_atom": 5, "magnetic_order_without_4f_moments": "none"}, "repeats": [{"of": "Boltzmann transport at a constant relaxation time", "report": ["It gave no result. No second program here can calculate this crystal's bands in r²SCAN with spin–orbit coupling."]}], "notes_on_the_results": {"notes": ["The undoped crystal's own electrons and holes change the coefficient by 10 μV/K or more up to 10²¹ per cm³ at 300 K, up to 10²¹ at 600 K and up to 10²¹ at 900 K, and the second set's often at heavier doping and lower temperature too. Those values hang on the overlap, and on giving electrons and holes the same relaxation time. r²SCAN can close a real gap. In our DFT code and without spin–orbit coupling, HSE06 gives these bands no gap.", "The bands have an overlap of 1.43 eV, against an overlap of 1.34 eV without spin–orbit coupling. A narrow gap or an overlap can change much with the method, and these results with it. The 4f electrons of Dy are held in the core. That leaves out their moments, which would scatter the carriers, and their levels, which may lie in the gap and trap them.", "Within 0.3 eV of their bottom, the conduction bands have minima at a point near k = (0, 0, 0.48) (2 valleys). Here k is in the reciprocal axes of the conventional cell. Valleys with a barrier of under 15 meV between them count as one.", "BoltzTraP2 interpolated the bands from 799 k-points that symmetry leaves distinct, and misses further points in and around the overlap by about 7 meV.", "If the real crystal has a gap, even HSE06 may leave it too narrow or closed, since the structure was relaxed without one, which can move the bonds that set it.", "The undoped values hang on the overlap, and the coefficient above all on the assumption that electrons and holes have the same relaxation time.", "The highest power factor is sought among the dopings of 10¹⁷ to 10²¹ per cm³ that give the coefficient the carriers' own sign, and leave the Fermi level within 0.5 eV of the overlap. At 300 and 600 K it is still rising at one of those limits. At 300, 600 and 900 K its coefficient is under 100 μV/K in size, so the carriers' own conduction of heat would leave a poor thermoelectric."]}, "run_times": {"this_property": ["VASP, r²SCAN single point, 2 runs (6 atoms): 31 s (96 k-points, light settings) and 93 s (832 k-points) on 4 vCPUs (AMD EPYC).", "VASP, r²SCAN single point with band energies (6 atoms, 637 k-points, bands at 144 k-points): 2.9 min on 4 vCPUs (AMD EPYC).", "VASP, r²SCAN+SOC single point with band energies, 4 runs (6 atoms, 832 k-points): from 7.0 min (bands at 56 k-points) to 22 min (bands at 254 k-points) on 16 vCPUs, summing to 61 min.", "BoltzTraP2, band interpolation and Boltzmann transport (6 atoms, 10 bands, 799 irreducible k-points): 61 s on 4 vCPUs (AMD EPYC).", "BoltzTraP2, band interpolation and search for valleys (6 atoms, 10 bands, 799 irreducible k-points): 47 s on 4 vCPUs (AMD EPYC).", "Together these used 17 vCPU-hours."]}}